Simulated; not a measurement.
{"formula": "BaH6F8", "space_group": "P-62c", "property": "Bader charges", "method": {"name": "r²SCAN, with Bader's analysis of the density", "program": "our DFT code", "known_error": "In our tests on over 100 crystals, our DFT code's and VASP's mean charges of an element differed by 0.01 e in the median, and by about 0.3 e at most, in perchlorates, where our DFT code's match a calculation with all the electrons."}, "notes": ["A Bader charge is not an oxidation state: in a salt it's usually smaller, and in an alloy it also counts how the atoms share the space.", "Our own script averages the atoms' charges, and gives any maximum of the density on a bond between two like atoms of a non-metal or metalloid to those atoms.", "The remaining notes are on the crystal's structure and ground state.", "The gap of a halide in r²SCAN is typically 25 to 35% too narrow, by our tests."], "values": {"mean_charges_e": {"Ba": 1.8, "H": 0.75, "F": -0.79}, "mean_basin_volumes_Å3": {"Ba": 23.1, "H": 0.9, "F": 16.3}}, "structure": {"cell": {"a": 7.787, "c": 12.437}, "sites": [["Ba", "4f", "1/3", "2/3", 0.0621], ["H", "6g", 0.1729, 0, 0], ["H", "6h", 0.0321, 0.3202, 0.25], ["H", "12i", 0.1077, 0.7258, 0.6642], ["F", "2a", 0, 0, 0], ["F", "6g", 0.3008, 0, 0], ["F", "6h", 0.169, 0.438, 0.25], ["F", "6h", 0.3125, 0.1517, 0.25], ["F", "12i", 0.0669, 0.6285, 0.6039]], "relaxed_in": "r²SCAN", "starting_structure": "a calculated one from the Materials Project"}, "ground_state": {"method": "r²SCAN", "program": "our DFT code", "energy_above_hull_meV_per_atom": 0, "magnetic_order": "none"}, "notes_on_the_results": {"notes": ["The basins leave out 3% of the cell, where the density is under 0.001 electrons per bohr³."]}, "run_times": {"this_property": ["Our DFT code, r²SCAN single point with Bader charges (60 atoms, 75 k-points): 19 s on 16 vCPUs (AMD EPYC)."]}}